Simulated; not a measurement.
{"material": "amorphous Si₂₃Te₅₁Se₂₆", "nominal_atomic_percent": {"Se": 26.0, "Si": 23.0, "Te": 51.0}, "how_its_cells_were_made": "A learned potential (a NEP) cooled 6 melts of about 100 atoms (starting temperature 1200 K) at 0.7 K/ps, under 0.3 GPa, and another, PET-MAD, annealed them. VASP, in r²SCAN+rVV10 without spin, then relaxed each glass's atoms and volume at 0 K. The melts were cooled under a load, which was chosen to bring six trial glasses near their measured densities. So fast a quench leaves more disorder than a real glass has, and the composition may really crystallise or unmix.", "cell": "Number 3 of 6. One cell's values scatter about the glass's.", "atoms_in_the_cell": {"Se": 26, "Si": 23, "Te": 51}, "structure": {"method": "A learned potential's quench, last relaxed in r²SCAN+rVV10 by our DFT code.", "cubic_cell_side_angstrom": 15.079, "positions_angstrom": {"Se": [[0.34, 0.39, 7.02], [5.02, 14.63, 4.5], [11.8, 6.19, 6.59], [5.4, 3.51, 3.98], [8.22, 5.51, 6.08], [5.54, 9.64, 8.01], [3.31, 12.22, 6.81], [9.63, 7.93, 3.91], [14.58, 12.65, 4.68], [5.37, 12.67, 10.04], [2.32, 7.08, 10.28], [12.24, 0.53, 5.6], [1.02, 12.16, 13.29], [3.63, 9.34, 13.25], [7.14, 12.91, 6.67], [12.6, 11.42, 12.21], [12.5, 9.63, 5.02], [4.67, 5.86, 12.91], [3.37, 3.56, 10.18], [2.74, 3.58, 6.49], [14.26, 3.76, 5.61], [5.81, 6.25, 9.42], [1.86, 4.72, 3.26], [11.61, 8.15, 10.6], [2.36, 10.54, 9.95], [8.19, 4.99, 2.23]], "Si": [[3.63, 4.73, 4.74], [4.01, 5.63, 10.72], [3.57, 8.88, 10.98], [14.9, 14.07, 13.68], [1.81, 8.14, 13.91], [13.7, 1.88, 6.75], [9.81, 7.16, 6.06], [14.31, 10.77, 13.61], [11.68, 5.84, 10.67], [7.28, 14.3, 4.84], [13.75, 14.03, 6.3], [5.01, 13.76, 6.6], [5.94, 4.64, 2.05], [5.79, 7.53, 3.85], [13.24, 7.46, 5.36], [9.49, 7.89, 9.71], [14.43, 10.63, 5.77], [5.73, 8.49, 9.99], [4.13, 14.61, 10.16], [7.89, 6.41, 3.99], [1.25, 3.15, 4.81], [11.47, 5.06, 12.9], [4.12, 11.28, 8.72]], "Te": [[8.22, 13.32, 2.69], [1.36, 9.24, 5.11], [5.26, 0.66, 12.13], [8.42, 3.12, 12.47], [14.45, 10.89, 8.27], [9.23, 9.12, 7.53], [7.84, 9.0, 11.31], [4.78, 6.83, 1.66], [8.05, 1.32, 8.16], [8.68, 13.31, 12.8], [6.66, 1.07, 1.31], [1.61, 14.76, 10.38], [11.17, 2.52, 12.65], [1.27, 0.87, 12.83], [13.83, 4.87, 9.66], [14.37, 14.48, 1.06], [12.58, 2.5, 8.95], [1.48, 8.44, 1.33], [13.96, 2.75, 14.86], [14.85, 8.58, 12.48], [9.43, 6.09, 13.92], [4.26, 14.64, 0.78], [5.95, 2.89, 10.74], [11.01, 8.05, 0.1], [4.36, 0.7, 7.95], [2.29, 5.61, 13.83], [6.44, 12.03, 13.63], [12.49, 12.79, 8.06], [9.31, 1.46, 14.89], [12.12, 12.83, 1.01], [0.24, 7.36, 6.8], [12.85, 13.98, 12.21], [13.61, 6.64, 2.97], [5.59, 3.28, 15.05], [7.51, 9.94, 0.1], [5.99, 10.04, 4.17], [11.52, 4.89, 2.68], [10.04, 15.07, 9.5], [10.05, 10.43, 14.13], [2.36, 1.41, 1.33], [2.09, 11.05, 1.95], [8.61, 1.3, 5.44], [9.25, 12.5, 10.14], [13.61, 5.4, 14.28], [4.88, 10.89, 1.83], [10.16, 0.27, 2.37], [1.44, 0.79, 3.9], [12.73, 2.49, 2.35], [9.5, 5.35, 9.49], [4.26, 6.91, 5.74], [13.69, 10.52, 0.98]]}}, "density": {"method": "The volume that VASP's r²SCAN+rVV10 gave after the learned potential's quench.", "known_error": "It was about 4% under the measured density in 32 chalcogenide glasses and films.", "g_per_cm3": 4.46}, "thermal_conductivity": {"method": "Calculated by the harmonic theory of Allen and Feldman, in r²SCAN+rVV10 without spin, by our plane-wave PAW DFT code. That relaxed the cell's atoms again at its volume, to 0.003 eV/Å, and found its force constants by perturbation theory, at 300 eV and Γ. They were interpolated to 4×4×4 wavevectors. The long-ranged forces of the Born charges are left out in this cell, where the filled and empty levels at that k-point, which may be a defect's, lie within 0.5 eV, and the levels there are smeared by 0.05 eV. A mode's diffusivity sums its couplings to the others by the heat flux, and we gave that sum's delta function a Gaussian's standard deviation of 0.35 meV, which is four spacings of the lower half of the modes. The modes have Bose–Einstein statistics, and the structure is frozen at every temperature. Anharmonicity, the long free paths of sound waves, any electrons' heat and a film's interfaces are left out.", "known_error": "It usually reads low, and it failed its check on changes. For about 35 chalcogenide glasses and films at room temperature, it gave a median of about 0.75 of the measured value, and 0.6 to 1.15 for eight in ten. Most bulk selenides read about 0.7, as did Ge₂Sb₂Te₅, the best-measured film, while one laboratory's films and two Te-rich glasses mostly read high. It followed the changes among bulk Ge–Ga–Se glasses, but among like tellurides it did worse than assuming none. Other temperatures are unchecked, and many such glasses soften or crystallise below 600 K.", "at_300_k_w_per_m_k": 0.112, "along_x_y_and_z_at_300_k_w_per_m_k": [0.117, 0.121, 0.097], "by_temperature_w_per_m_k": {"100 K": 0.103, "150 K": 0.107, "200 K": 0.109, "250 K": 0.111, "300 K": 0.112, "400 K": 0.113, "500 K": 0.113, "600 K": 0.113}}, "run_times": ["r²SCAN+rVV10 relaxation, perturbation theory and Allen–Feldman sums in our DFT code (100 atoms): 981 s on 16 vCPUs (AMD EPYC)."]}